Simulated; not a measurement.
{"formula": "Ag2MnSnS4", "space_group": "Pmn2_1", "property": "altermagnetism and spin splitting", "method": {"name": "r²SCAN", "program": "dft", "known_error": "Its classing of a given order agreed with a second analysis for all 137 antiferromagnets in our tests, so it is as sure as the calculated order and structure."}, "notes": ["These values belong to the calculated collinear order, which may well not be the real one, and another order would have others.", "In the calculated order, spins are opposed in half of the Mn–Mn pairs at 5.64 Å and in all at 6.69 Å. The real crystal's pattern can be another.", "The values leave out spin–orbit coupling.", "The remaining notes are on the crystal's structure and ground state.", "r²SCAN can choose the wrong magnetic order, or give one to a crystal that really has none."], "caution": "The crystal's structure or ground state is in some doubt; see the notes after the results.", "structure": {"cell": {"a": 7.896, "b": 7.143, "c": 6.694}, "sites": [["Ag", "4b", 0.253, 0.1725, 0], ["Mn", "2a", 0, 0.6576, 0.0176], ["Sn", "2a", 0, 0.3362, 0.5139], ["S", "2a", 0, 0.3465, 0.1531], ["S", "2a", 0, 0.6459, 0.6568], ["S", "4b", 0.2495, 0.8321, 0.1222]], "relaxed_in": "r²SCAN", "starting_structure": "a calculated one from the Materials Project"}, "values": {"is_altermagnet": false, "largest_spin_moment_within_a_sphere_μB": 4.18, "best_other_order_less_best_altermagnet_meV_per_magnetic_atom": -4.6}, "ground_state": {"method": "r²SCAN", "program": "dft", "energy_above_hull_meV_per_atom": 5, "magnetic_order": "antiferromagnetic"}, "notes_on_the_results": {"notes": ["It isn't an altermagnet, since a translation takes one spin's atoms to the other's, which makes the two spins' bands the same at every k-point. Of the orders that were searched, the best altermagnet lies 4.6 meV per Mn higher. That compares the best order of each sort on the structure and k-points of the search's rougher runs, and so leaves out what each gains by relaxing.", "The remaining notes are on the crystal's structure and ground state.", "The crystal lies 5 meV per atom above another structure of this formula, one built by analogy with a form of Ag₂ZnSnS₄, in space group I-4.", "Without a U, the gap in r²SCAN of a compound with moments on an open d shell can be several times too narrow."]}}